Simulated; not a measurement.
{"property": "core-level binding energies and their shifts (XPS)", "surface": "amorphous Ta₂O₅ with 4.7 OH per nm²", "species": "What this step leaves on the surface.", "step": "First ligand exchange, on amorphous Ta₂O₅ with 4.7 OH per nm²: Ti(NMe₂)₄ binds at O–H and loses NMe₂ as HNMe₂", "equation": "O–H* + Ti(NMe₂)₄ → O–Ti(NMe₂)₃* + HNMe₂", "notation": "A star marks what is bound to the surface. NMe₂ is dimethylamido.", "molecules": ["Ti(NMe₂)₄, tetrakis(dimethylamido)titanium (TDMAT)", "HNMe₂, dimethylamine"], "structure_from": "r²SCAN+rVV10 in our DFT code relaxed it, after a search with a learned potential. In that functional the step's energy is -1.94 eV, where a negative one is downhill. That doesn't show that the step occurs, and the product may have lower forms.", "series": ["Core levels after a step on several surfaces: Ti(NMe₂)₄ binds at X–H and loses NMe₂ as HNMe₂, changing the surface", "Core levels after a step on amorphous Ta₂O₅ with 4.7 OH per nm²: M(NMe₂)₄ binds at O–H and loses NMe₂ as HNMe₂, changing the central atom M", "Core levels after a step on amorphous Ta₂O₅ with 4.7 OH per nm²: TiL₄ binds at O–H and loses L as HL, changing the ligand L", "Core levels after a step on amorphous Ta₂O₅ with 4.7 OH per nm²: Ti(NMe₂)₄ loses one NMe₂ after another, the first as it arrives from the gas, changing the number of ligands already lost"], "slab": "The slab was cut from a glass that the learned potential PET-MAD-S 1.6 quenched from the melt, and that r²SCAN+rVV10 relaxed to zero stress. Its lower part is held, and carries three split water molecules. That potential placed the water, and annealed the slab, and r²SCAN+rVV10 then chose among several forms. Here its cell has 66 O, 24 Ta, 29 H, Ti, 6 C and 3 N in all, on 1.27 nm², which makes 0.79 of the added species per nm². This is one patch of 1.3 nm² of one glass, whose sites differ from each other and from other patches'. The clean face is metastable, as a rearranged form of a slab of 102 atoms lies about 1.0 eV lower in r²SCAN+rVV10.", "definition": "A binding energy is the energy that takes one electron out of that atom's core shell, with the other electrons relaxed and the nuclei held, as in the main line of an X-ray photoelectron spectrum (XPS). It counts from the clean face's vacuum level, with the substrate's own lines held where they are on the clean face, as spectra are aligned in practice. A measured spectrum counts from the sample's Fermi level, and so lies several eV lower, so it's the distances between the lines here, the substrate's included, that compare with one. A shift is this line less the other, so that a positive one is a higher binding energy. Its initial-state part is the change in the depth of the shell's Kohn–Sham level without a hole, and its final-state part is the rest, which is negative where the hole is better screened. Satellites, multiplets and vibrations are left out.", "method": "Plane-wave PAW DFT in VASP 6.6.1, in r²SCAN, HSE06 and PBEsol, all on that one structure, with a cutoff of 450 eV, real-space projectors, Gaussian smearing of 0.05 eV, the Γ point, and the Coulomb kernel cut off across the vacuum. The PAW files are O, Ta_pv, H, Ti_sv, C and N_GW. Each energy is the difference of two self-consistent total energies, with and without the hole (ΔSCF). The hole is spherical and has no spin, and the rest of the core is frozen. The runs have no spin. The electron leaves the slab. Our own classical correction turns the thin slab, with a hole in every cell, into a thick solid with one hole. It treats the hole as a charge in a layered dielectric (after Komsa and Pasquarello, Phys. Rev. Lett. 110, 095505, 2013), whose permittivity is the slab's own answer to a field in r²SCAN. With a hole the bands' fillings are held, with few or no empty bands, so VASP's warnings of too few bands and of their order are expected. The energy is minimised until a step gains under 3 meV, or for at most 16 steps (twice, if those still gain over 30), in PBEsol from the ground state's orbitals, and then in each other functional from the last one's. That aims at the state which grows out of the ground state, though where the hole pulls an empty level down, electrons can drift into it. Charges are Bader's, from critic2, and count the hole's own. They're only a rough guide to a shift, since a hole makes its atom's basin swell, and the border between two atoms of one element moves easily. So a species' gain of Bader electrons overstates what the hole draws from the slab, most of all where its atom is bonded to the surface. A bond here is a distance within about 0.4 Å of the sum of two covalent radii.", "scale": "The calculation gives only differences, so each functional is made to match one measured line of each element, which no shift depends on: Ti 2p3/2 at 453.8 eV from the Fermi level in titanium (as given by the X-Ray Data Booklet), with HSE06 made to match r²SCAN on TiCl4 gas instead; N 1s at 405.52 eV in NH3 gas (as given by Jana and Herbert, 2023); C 1s at 290.84 eV in CH4 gas (as given by Wang and Chong, 2025); O 1s at 539.9 eV in H2O gas (as given by Ozaki et al., 2016); Ta 4f7/2 at 21.6 eV from the Fermi level in tantalum (as given by the X-Ray Data Booklet), with HSE06 made to match r²SCAN on TaCl5 gas instead. ", "known_errors": "Our lab check was on OH, water and small molecules on oxides, half of them on TiO₂. r²SCAN missed 14 measured shifts between two lines of one element in one sample by 0.30 eV on average, or 11% of their mean size (HSE06 by 0.31 eV and PBEsol by 0.29 eV), and by 1.1 at most, and had the right sign in 14 of the 14 of 0.2 eV or more. It missed 4 distances between lines of unlike elements by 0.34 eV on average, or 0.16% (HSE06 by 0.26 eV and PBEsol by 0.53 eV), and by 0.5 at most. That met our own marks. It had no case like this one, with such a species on this sort of substrate, so these values' errors may be larger. A transition metal's own line in a compound is less sure: r²SCAN missed 6 measured shifts of Ti, Cr, Fe and Co between gases by 0.45 eV on average, or 18% (HSE06 by 0.30 eV). The scale of Ti and Ta is set in a metallic crystal, and carries over to other materials less well. On such scales r²SCAN's binding energies of gases were off from measurements by -0.1 to +0.1 eV for Sn, -1.2 to -0.3 eV for Ti, -1.1 to -0.3 eV for Cr, +0.3 to +0.4 eV for Fe and +0.2 to +0.9 eV for Co (at most 0.3%), and no other element was tested. A distance between such a line and another element's has that error too, and shifts between like compounds should be surer. On the molecules by which we chose the PAW files, r²SCAN's shifts differed on average from those of all-electron PySCF, whose whole core relaxes, by 0.09 eV for Ti (3%; 3 molecules; 0.10 eV in the final-state part alone), 0.04 eV for N (1%; 8 molecules; 0.02 eV in the final-state part alone), 0.05 eV for C (1%; 10 molecules; 0.03 eV in the final-state part alone), 0.03 eV for O (2%; 8 molecules; 0.05 eV in the final-state part alone) and 0.19 eV for Ta (6%; 3 molecules; 0.07 eV in the final-state part alone). In tests on a few insulators and semiconductors, a line moved by 0.03 eV on average and 0.16 at most with the holes twice as far apart, at the same coverage (21 holes, in PBEsol); by 0.03 eV on average and 0.10 at most with a thicker slab (9 holes, in PBEsol); by 0.01 eV on average and 0.08 at most with a finer k-mesh (15 holes, in PBEsol); by 0.03 eV on average and 0.13 at most with a cutoff of 600 eV and exact projectors (9 holes, in r²SCAN). Between our thin slabs of one compound, the distance of the substrate's own lines from each other varies by up to about 0.4 eV (0.7 in SrTiO₃). No shift of a surface species from a free molecule was checked against measurements, and such a one also has the error of the face's vacuum level. The lines are for this coverage, and include the field of the species in the other cells. In three PBEsol tests outside metals, a quarter of the coverage moved a line by 0.14 to 0.37 eV, or 14 to 27% of the species' change to the vacuum level. A line also depends on its structure: bonds 0.02 Å shorter moved one molecule's Hf 4f by 0.22 eV.", "substrate": {"about": "Its own lines are of a hole on one atom near the clean slab's middle, which is only 6 Å under its outermost atoms, moved by their initial-state shifts to the mean of that element's atoms there.", "binding_energy_eV": {"Ta 4f7/2": {"r²SCAN": 31.09, "HSE06": 31.19, "PBEsol": 30.48}, "O 1s": {"r²SCAN": 535.23, "HSE06": 535.32, "PBEsol": 535.34}}, "standard_deviation_of_those_atoms'_levels_in_r²SCAN_eV": {"Ta": 0.24, "O": 0.39}, "electronic_permittivity_in_the_slab's_middle_in_r²SCAN": 4.7, "change_of_the_vacuum_level_from_the_clean_face's_in_r²SCAN_eV": -0.24}, "lines": [{"line": "Ti 2p3/2", "atom": "Ti1", "which_is": "Ti in C6H18N3Ti, bonded to 3 N, and to 3 O of the surface", "atoms_like_it_with_itself": 1, "bond_lengths_ang": {"N": [1.93, 1.94, 1.98], "surface O": [2.08, 2.12, 2.66]}, "height_over_the_clean_face's_outermost_heavy_atom_ang": -0.2, "binding_energy_eV": {"r²SCAN": 461.07, "HSE06": 461.13, "PBEsol": 460.73}, "shifts": [{"from": "free Ti(NMe2)4's Ti bonded to 4 N", "eV": {"r²SCAN": 0.5, "HSE06": 0.56, "PBEsol": 0.43}, "initial-state_part_in_r²SCAN_eV": 1.56, "final-state_part_in_r²SCAN_eV": -1.06}], "in_r²SCAN": {"bader_charge_without_and_with_the_hole_e": [2.13, 1.86], "species'_gain_of_bader_electrons_with_the_hole": 0.29, "correction_for_the_hole's_images_already_included_eV": 2.82}}, {"line": "N 1s", "atom": "N2", "which_is": "N in C6H18N3Ti, bonded to 2 C and Ti", "atoms_like_it_with_itself": 3, "bond_lengths_ang": {"C": [1.46, 1.46], "Ti": [1.98]}, "hydrogen_bonds": ["accepted from O, 1.82 Å from the H"], "height_over_the_clean_face's_outermost_heavy_atom_ang": 0.2, "binding_energy_eV": {"r²SCAN": 402.3, "HSE06": 402.33, "PBEsol": 402.47}, "shifts": [{"from": "free Ti(NMe2)4's N bonded to 2 C and Ti", "eV": {"r²SCAN": -0.54, "HSE06": -0.56, "PBEsol": -0.53}, "initial-state_part_in_r²SCAN_eV": 0.53, "final-state_part_in_r²SCAN_eV": -1.07}], "in_r²SCAN": {"bader_charge_without_and_with_the_hole_e": [-1.25, -1.2], "species'_gain_of_bader_electrons_with_the_hole": 0.18, "range_of_the_like_atoms'_initial-state_shifts_from_this_one_eV": [-0.12, 0.25], "correction_for_the_hole's_images_already_included_eV": 2.79}}, {"line": "C 1s", "atom": "C3", "which_is": "C in C6H18N3Ti, bonded to 3 H and N", "atoms_like_it_with_itself": 6, "bond_lengths_ang": {"H": [1.09, 1.1, 1.1], "N": [1.45]}, "height_over_the_clean_face's_outermost_heavy_atom_ang": 1.7, "binding_energy_eV": {"r²SCAN": 290.03, "HSE06": 290.05, "PBEsol": 290.0}, "shifts": [{"from": "free Ti(NMe2)4's C bonded to 3 H and N (the mean of 8 such atoms, at 290.83 eV in r²SCAN, which lie from 290.77 to 290.88)", "eV": {"r²SCAN": -0.8, "HSE06": -0.8, "PBEsol": -0.8}, "initial-state_part_in_r²SCAN_eV": 0.16, "final-state_part_in_r²SCAN_eV": -0.96}], "in_r²SCAN": {"bader_charge_without_and_with_the_hole_e": [0.43, -0.73], "species'_gain_of_bader_electrons_with_the_hole": 0.14, "range_of_the_like_atoms'_initial-state_shifts_from_this_one_eV": [-0.28, 0.21], "correction_for_the_hole's_images_already_included_eV": 2.94}}, {"line": "O 1s", "atom": "O4", "which_is": "surface O bonded to H and Ta, and to Ti of the species", "atoms_like_it_with_itself": 1, "bond_lengths_ang": {"H": [0.97], "Ta": [2.06], "species Ti": [2.12]}, "height_over_the_clean_face's_outermost_heavy_atom_ang": -1.0, "binding_energy_eV": {"r²SCAN": 536.09, "HSE06": 536.13, "PBEsol": 536.07}, "shifts": [{"from": "the substrate's own line", "eV": {"r²SCAN": 0.86, "HSE06": 0.82, "PBEsol": 0.73}, "initial-state_part_in_r²SCAN_eV": 0.01, "final-state_part_in_r²SCAN_eV": 0.85}], "in_r²SCAN": {"bader_charge_without_and_with_the_hole_e": [-1.32, null], "correction_for_the_hole's_images_already_included_eV": 2.59}}, {"line": "O 1s", "atom": "O5", "which_is": "surface O bonded to 2 Ta, and to Ti of the species", "atoms_like_it_with_itself": 1, "bond_lengths_ang": {"Ta": [2.0, 2.08], "species Ti": [2.08]}, "height_over_the_clean_face's_outermost_heavy_atom_ang": -1.7, "binding_energy_eV": {"r²SCAN": 535.04, "HSE06": 535.12, "PBEsol": 535.12}, "shifts": [{"from": "the substrate's own line", "eV": {"r²SCAN": -0.19, "HSE06": -0.2, "PBEsol": -0.22}, "initial-state_part_in_r²SCAN_eV": -0.19, "final-state_part_in_r²SCAN_eV": 0.0}], "in_r²SCAN": {"bader_charge_without_and_with_the_hole_e": [-1.26, -0.78], "correction_for_the_hole's_images_already_included_eV": 2.55}}, {"line": "O 1s", "atom": "O6", "which_is": "surface O bonded to 2 Ta, and to Ti of the species", "atoms_like_it_with_itself": 1, "bond_lengths_ang": {"Ta": [1.81, 2.18], "species Ti": [2.66]}, "height_over_the_clean_face's_outermost_heavy_atom_ang": -2.6, "binding_energy_eV": {"r²SCAN": 535.37, "HSE06": 535.42, "PBEsol": 535.4}, "shifts": [{"from": "the substrate's own line", "eV": {"r²SCAN": 0.14, "HSE06": 0.1, "PBEsol": 0.06}, "initial-state_part_in_r²SCAN_eV": 0.16, "final-state_part_in_r²SCAN_eV": -0.02}], "in_r²SCAN": {"bader_charge_without_and_with_the_hole_e": [-1.17, -0.72], "correction_for_the_hole's_images_already_included_eV": 2.45}}], "agreement_of_the_functionals": {"shifts_whose_sign_they_agree_on": 5, "shifts_whose_sign_they_disagree_on": 0, "other_shifts_within_0.1_eV_of_zero_in_one_or_more": 1, "their_mean_span": "0.07 eV, or 14% of the shifts' mean size"}, "clean_face's_top_atoms'_binding_energies_in_r²SCAN_eV": ["O bonded to H and Ta, 1.2 Å deep: 535.55", "O bonded to H and Ta, 0.3 Å deep: 537.35", "O bonded to H and 2 Ta, 1.8 Å deep: 536.95", "O bonded to 2 Ta, 3.0 Å deep: 535.31", "O bonded to 3 Ta, 2.8 Å deep: 535.59"], "structure": {"about": "In Å, with z along the outward normal. The atoms with lines are numbered, and the rest of the species and the slab's nearest atoms follow.", "cell_ang": [[11.128, 0.0, 0.0], [-0.443, 11.412, 0.0], [0.0, 0.0, 26.0]], "atoms": ["Ti1 0.00 0.00 0.00", "N2 1.91 0.36 0.41", "C3 0.72 -2.13 1.93", "O4 -1.88 -0.44 -0.86", "O5 -0.28 1.36 -1.55", "O6 0.17 -1.05 -2.43", "C 2.47 1.28 1.39", "C 2.90 -0.67 0.10", "H 3.39 1.75 1.02", "H 1.78 2.08 1.64", "H 2.74 0.74 2.32", "H 2.50 -1.39 -0.60", "H 3.20 -1.20 1.01", "H 3.80 -0.22 -0.34", "C -2.11 1.72 1.13", "N -0.78 1.13 1.37", "C -0.57 0.93 2.79", "H -2.24 1.96 0.08", "H -2.22 2.64 1.72", "H -2.90 1.02 1.43", "H 0.42 0.51 2.98", "H -0.65 1.87 3.33", "H -1.32 0.24 3.21", "N 0.02 -1.79 0.70", "C -0.71 -2.95 0.23", "H 1.31 -1.29 2.29", "H 0.01 -2.42 2.72", "H 1.40 -2.98 1.77", "H -1.07 -2.83 -0.79", "H -0.06 -3.84 0.23", "H -1.57 -3.18 0.87", "H -2.32 -1.30 -0.84", "H -0.01 2.59 0.73", "Ta 0.93 -2.34 -3.46", "H 2.25 1.55 -0.93", "Ta -1.49 0.31 -2.74", "Ta 0.40 3.32 -1.71", "O 2.75 -2.68 -2.66", "O 0.28 3.37 0.18", "O -3.29 -3.15 -1.94", "H 2.76 -4.84 0.50", "O 3.06 0.15 -2.86", "O -2.50 -1.18 -3.35", "O 2.30 2.31 -1.58", "O 2.84 -4.21 -0.22", "O 0.67 -4.04 -2.61", "O -1.31 3.84 -2.31", "O -0.70 0.67 -4.45", "O -2.75 1.70 -2.84", "O 1.04 2.92 -3.58", "H -3.75 -3.89 -1.54", "O -0.22 -2.70 -4.91", "O 2.13 -1.48 -4.80", "Ta 2.38 -4.64 -2.00", "O -5.43 -1.65 -2.85"]}, "run_times": ["the ground state of a slab in VASP, in PBEsol and then r²SCAN and then HSE06, with its answer to a field (129 atoms): 1,868 s on 16 vCPUs (Intel Xeon).", "a core hole of a slab in VASP, in PBEsol and then r²SCAN and then HSE06, 6 runs (129 atoms): 1,038 to 1,880 s each on 16 vCPUs (AMD EPYC, Intel Xeon)."]}